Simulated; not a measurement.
{"film": "amorphous In–Zn oxide (In:Zn = 1:5)", "defect": "two H in an oxygen vacancy", "method": "Plane-wave PAW DFT in VASP 6.6.1, with the potentials In_d, Ga_d_GW, Zn, O and H, at 450 eV, in a periodic amorphous cell of about 72 metal atoms, made self-consistent at the one k-point (¼, ¼, ¼). Each run begins with a rough one in PBEsol, which in a charged cell gives a BRMIX warning, as it starts from neutral atoms. Every run is a single point at a structure that r²SCAN relaxed in our DFT code, in a cell that a learned potential had quenched. A defect's structure is a minimum from a search about one site. It needn't be the lowest there, nor its charge the stable one. The cell has one defect for about 100 O, and a uniform background cancels any charge. Its O are matched to the perfect film's by the least movement, which also names any vacant site, and a distance from the defect is from the nearest of that site and its H. r²SCAN and LAK are meta-GGAs, and HSE06 is a screened hybrid. A shift is a core electron's binding energy, as XPS sees it, less its element's mean in the perfect cell. An initial-state shift has no hole, and is that of the depth of r²SCAN's 1s level, for the metals too. A shift with the hole comes from the cost in total energy of taking an electron from one atom's O 1s, In 3d, Ga 2p or Zn 2p shell and out of the cell, while the valence electrons relax, without spin, and the atoms and the other core electrons are held. That cost less the 1s level's depth is set against its mean over eight O, or two atoms of that metal, drawn at random from the perfect cell, and the difference is added to the initial-state shift. A defect's cell is aligned with the perfect one on the levels of the half of the atoms that lie furthest from the defect. The atoms described are any hydroxyl's O, the nearest metal to any H on metal and, where electrons are trapped, the nearby metal or pair of metals whose spheres gain most s electrons in r²SCAN. Beside an H, those must also match the metals that hold the electrons in our DFT code. If that leaves no O or no metal, the most changed one is added, which is that within 4 Å whose 1s level the defect moves most, up or down. In, Ga and Zn count as bonded to O within 2.65, 2.35 and 2.5 Å, and to H within 2.45, 2.2 and 2.25, and H to O within 1.3.", "film's_making": "The film is modelled by 6 cubic, periodic and stoichiometric cells of 150 atoms, with no surface and no hydrogen of their own. A learned potential cooled each from a melt, at 30 K/ps from 1,900 to 700 K, at no pressure. Most compositions were cooled more slowly, but those like this one then tend to crystallise. 2 more of this film's cells were dropped for beginning to crystallise. r²SCAN relaxed the cells to zero pressure, though a cube keeps a shear stress of about 1 GPa, and aged them: it put a vacancy (neutral, and +2) or a proton at each O, or a hydride beside each metal atom, relaxed, undid that and relaxed again, and kept any form that was over 0.04 eV lower with no O–O or metal–metal bond. A wider search can still find lower ones. A sputtered or ALD film isn't made so, and its structure may differ.", "known_errors": "An initial-state shift can have the wrong sign beside a defect: in our first 450 or so defects, r²SCAN's hole added 0.4 to 1.0 eV at a hydroxyl, and took 0.3 to 1.0 eV from a metal with trapped electrons, 0.2 ± 0.1 from a hydride's metal and 0.1 ± 0.2 from an O beside a vacancy. Beside a charged defect that was alone, with no free carriers, the shifts would be roughly 0.2 eV higher for each positive charge and lower for each negative one, which can be 100% of them, and that isn't added. The few drawn atoms leave the zero of the shifts with a hole unsure by about 0.04 eV, or 8% of a shift of 0.5 eV. In five defects' cells, a cutoff of 600 eV or four k-points moved r²SCAN's shifts by at most 0.01 eV, or 2% of their mean size. Between gases, such shifts were within about 5% of those of PySCF with all electrons, though each metal had only two or three gases. No larger cell was tried, and no second code has repeated a film.", "lab_check": "Against hydroxyls' measured O 1s shifts in eight crystalline hydroxides and oxyhydroxides, r²SCAN's were 14% (0.16 eV) off on average, mostly too small, which passes our bar of 25%. LAK's and HSE06's were 12% off. In amorphous InGaZnO₄, ZnGa₂O₄ and ZnAl₂O₄, seven separations of O 1s from a metal's line, less the same in that metal's own oxide, were 92% (0.23 eV) off in r²SCAN, which misses that bar, though the sources themselves scatter by 0.1 to 0.3 eV. The shifts of metal–metal bonds in GaSe and InSe had the right sign and were 33% too small, but are too few for a test. No shift at a vacancy or a hydride was checked.", "series": "XPS shifts: pairs of H in oxygen vacancies in amorphous In–Zn oxide (In:Zn = 1:5)", "cell": {"name": "cell 6, site 120", "atoms_with_no_defect": "In12 Zn60 O78", "side_Å": 12.22, "film's_density_g/cm³": 5.92}, "charge": "+2", "hydrogen_is": "one H on metal and a hydroxyl", "metals_about_the_vacant_site_in_the_perfect_film": "Zn4", "atoms_within_4_Å_of_the_defect_or_described_below,_by_their_numbers_in_this_cell,_xyz_in_Å": "the vacant site: 0.10 -0.38 -0.21; H 149: 0.00 0.00 0.00; H 150: -1.07 -3.10 -1.81; O 107: -0.92 -3.91 -2.38; Zn 42: -0.82 1.34 -0.56; Zn 41: 0.28 -0.19 1.66; O 87: -1.66 -1.62 -1.19; Zn 53: -0.36 -0.65 -2.31; Zn 38: 2.43 -0.23 -0.51; Zn 18: -3.24 -2.03 -2.15; Zn 26: -0.80 -3.37 -4.31; O 90: 1.63 -0.35 -2.29; O 133: 2.25 1.27 0.67; Zn 65: -1.77 -2.09 0.77; In 10: -2.44 -5.46 -2.27; Zn 22: 0.78 -5.08 -2.40; O 89: -0.47 -1.45 -4.12; O 111: -1.50 -0.86 2.35; O 142: -3.88 -4.01 -1.97; O 101: -0.32 -3.36 1.05; O 117: 1.84 -1.43 1.97; O 80: -0.88 1.27 -2.57; O 121: -2.60 1.48 0.27; Zn 33: -0.64 -5.31 0.38; O 135: 0.32 1.33 2.86; O 145: 1.11 -5.04 -0.47; O 77: -0.36 3.24 -0.17; O 84: 2.94 -2.13 -0.69; In 4: 1.75 -3.20 0.64; Zn 19: 1.63 3.03 0.23; Zn 56: -2.75 0.66 2.09; O 99: -0.57 5.65 -2.60; O 98: -2.28 6.04 -0.24; O 134: 2.28 -4.05 -3.09; Zn 32: -4.43 -3.43 -0.23; O 94: -4.06 -2.14 -3.89; Zn 24: 2.51 -2.14 -2.70; O 137: -2.27 -4.20 -5.28; Zn 40: 2.37 1.43 -2.87; Zn 64: 2.57 1.27 2.71; O 106: -3.44 -2.97 1.35", "atoms": [{"line": "O 1s of atom 107", "is": "a hydroxyl's O", "neighbours_(and_how_many_O_each_metal_has)": "Zn at 2.01 Å (4 O), Zn at 2.06 Å (4 O), In at 2.17 Å (5 O); H at 0.999 Å", "from_the_defect_Å": 1.0, "in_the_perfect_film": "Zn at 1.97 Å (4 O), Zn at 2.04 Å (4 O), Zn at 2.07 Å (4 O), In at 2.13 Å (5 O)", "moved_from_there_Å": 0.31, "initial-state_shift_in_r²SCAN_eV": 0.8, "of_which_the_change_from_the_perfect_film_eV": 0.85, "shift_with_the_hole_eV": {"r²SCAN": 1.5, "LAK": 1.64, "HSE06": 1.54}}, {"line": "Zn 2p of atom 42", "is": "the nearest metal to an H on metal", "neighbours": "O at 1.98, 1.99 and 2.01 Å; H at 1.66 Å; nearest metal Zn at 2.69 Å", "from_the_defect_Å": 1.66, "in_the_perfect_film": "O at 1.96, 1.97, 1.99 and 2.06 Å; nearest metal Zn at 2.64 Å", "moved_from_there_Å": 0.14, "initial-state_shift_in_r²SCAN_eV": 0.7, "of_which_the_change_from_the_perfect_film_eV": 0.7, "shift_with_the_hole_eV": {"r²SCAN": 0.36, "LAK": 0.36, "HSE06": 0.37}}], "other_atoms_within_4_Å": {"columns": "the atom (and its neighbours), its distance from the defect in Å, its initial-state shift in r²SCAN, and the change in that from the perfect film, in eV", "rows": ["Zn 41 (3 O and 1 H, was 4 O) 1.69 0.57 0.73", "O 87 (Zn3, was Zn4) 1.71 0.12 0.13", "Zn 53 (4 O) 2.17 0.03 -0.09", "Zn 38 (4 O) 2.35 0.36 0.43", "Zn 18 (4 O) 2.44 0.39 0.42", "Zn 26 (4 O) 2.53 -0.40 -0.12", "O 90 (Zn4) 2.58 0.19 0.12", "O 133 (Zn4) 2.67 -0.01 0.17", "Zn 65 (4 O) 2.72 -0.20 0.05", "In 10 (5 O) 2.76 0.34 0.28", "Zn 22 (4 O) 2.77 0.05 0.00", "O 89 (Zn4) 2.90 0.40 -0.04", "O 111 (Zn4) 2.92 0.20 0.23", "O 142 (InZn3) 2.95 0.07 0.28", "O 101 (InZn3) 2.97 0.01 -0.04", "O 117 (In2Zn2) 2.97 0.29 0.39", "O 80 (Zn4) 3.00 0.22 0.23", "O 121 (InZn3) 3.01 0.07 0.39", "Zn 33 (4 O) 3.14 0.00 -0.08", "O 135 (Zn4) 3.17 0.11 0.04", "O 145 (InZn3) 3.21 -0.10 -0.10", "O 77 (InZn3) 3.26 0.31 0.10", "O 84 (In2Zn2) 3.37 0.21 -0.08", "In 4 (5 O) 3.37 0.20 0.01", "Zn 19 (4 O) 3.45 -0.11 -0.01", "Zn 56 (4 O) 3.52 0.16 0.20", "O 99 (InZn3) 3.59 0.24 0.11", "O 98 (In2Zn2) 3.65 0.52 -0.01", "O 134 (InZn3) 3.71 0.14 -0.32", "Zn 32 (4 O) 3.73 0.12 0.38", "O 94 (Zn4) 3.76 0.20 0.24", "Zn 24 (4 O) 3.82 0.35 -0.11", "O 137 (InZn3) 3.83 -0.72 -0.08", "Zn 40 (4 O) 3.94 0.42 0.06", "Zn 64 (5 O) 3.94 -0.55 0.03", "O 106 (InZn3) 3.95 -0.04 -0.02"]}, "initial-state_shifts_in_r²SCAN_of_the_cell's_76_O_other_than_a_hydroxyl's": {"mean_change_from_the_perfect_film_of_the_20_within_4_Å_eV": 0.09, "greatest_eV": {"here": 0.61, "at_the_same_sites_in_the_perfect_film": 0.56}, "number_over_+0.8_eV": {"here": 0, "at_the_same_sites_in_the_perfect_film": 0}}, "rough_addition_to_the_shifts_beside_the_defect_if_it_were_alone,_with_no_background_or_free_carriers,_as_a_point_charge_in_the_film's_calculated_static_permittivity_eV": 0.46, "mean_seconds_for_one_hole_on_16_vCPUs,_with_the_last_two_starting_from_r²SCAN's_orbitals": {"the start in PBEsol": 150, "r²SCAN": 240, "LAK": 460, "HSE06": 1894}, "run_times": ["r²SCAN ground state, with core levels and field gradients, in VASP, 2 runs (150 to 151 atoms): 372 to 516 s each on 16 vCPUs (AMD EPYC).", "single points with a core hole in r²SCAN, then LAK, then HSE06, in VASP, 2 runs (151 atoms): 2,297 to 3,194 s each on 16 vCPUs (AMD EPYC).", "LAK ground state, with core levels and field gradients, in VASP (151 atoms): 625 s on 16 vCPUs (AMD EPYC).", "HSE06 ground state, with core levels and field gradients, in VASP (151 atoms): 2,962 s on 16 vCPUs (AMD EPYC)."]}